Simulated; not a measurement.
{"formula": "NaBeVO4", "space_group": "I-4", "property": "effective masses", "method": {"name": "r²SCAN without spin–orbit coupling or phonons, as the bare bands' conductivity masses, averaged over each edge's carriers at 300 K", "program": "The DFT code and BoltzTraP2 26.3.1"}, "notes": ["A carrier's mass is the harmonic mean over directions.", "The distance to the next band is the least at one k-point, among the states within 0.1 eV of the edge.", "Coordinates of k are in the reciprocal axes of the conventional cell.", "The remaining notes are on the crystal's structure and ground state.", "In a chromate or an alkali metal's vanadate, the gap in r²SCAN can be too wide, as four were by 15 to 23% in our tests."], "caution": "Some of these results are doubtful; see the notes after them.", "structure": {"cell": {"a": 4.905, "c": 7.45}, "sites": [["Na", "2a", 0, 0, 0], ["Be", "2c", 0, 0.5, 0.25], ["V", "2b", 0, 0, 0.5], ["O", "8g", 0.1291, 0.2585, 0.3719]], "relaxed_in": "r²SCAN", "starting_structure": "a calculated one from the Alexandria database"}, "values": {"electron_mass_mₑ": 5.1, "electron_masses_by_direction_mₑ": {"in the ab plane": 4.1, "along c": 10}, "electron_density_of_states_mass_mₑ": 6.8, "effective_density_of_conduction_states_at_300_K_per_cm3": 4.5e+20, "conduction_bottom_at": "near k = (0, 0, 0.7)", "distance_to_the_next_conduction_band_eV": 0.01, "hole_mass_mₑ": 8.8, "hole_masses_by_direction_mₑ": {"in the ab plane": 7.9, "along c": 12}, "hole_density_of_states_mass_mₑ": 16, "effective_density_of_valence_states_at_300_K_per_cm3": 1.7e+21, "valence_top_at": "Γ", "distance_to_the_next_valence_band_eV": 0.0}, "ground_state": {"method": "r²SCAN", "program": "dft", "energy_above_hull_meV_per_atom": 15, "magnetic_order": "none"}, "notes_on_the_results": {"notes": ["Two bands meet at the valence top, to within 5 meV."], "on_the_method": {"known_error": "We have no test on bands as narrow as its electrons' and holes', whose masses depend strongly on the functional, and whose real carriers often hop as small polarons."}}, "run_times": {"this_property": ["r²SCAN single point with band energies, 6 runs (7 atoms, 5×5×5 k-mesh): from 6 s (bands at 1 k-point) to 22 s (bands at 320 k-points) on 4 vCPUs (Intel Xeon), summing to 87 s.", "BoltzTraP2, band interpolation and Boltzmann transport (7 atoms, 5 bands, 398 irreducible k-points): 10 s on 4 vCPUs (AMD EPYC).", "Together these used 6.5 vCPU-minutes."]}}